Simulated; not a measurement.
{"material": "amorphous SiO₂/largely crystalline HfO₂ with an oxide layer of 75% Al and 25% Eu", "family": "dipole layers between amorphous silica and largely crystalline hafnia", "design": {"dopant": "Eu", "codopant": "Al", "share": 75}, "added_cations_1e14_per_cm2": {"Al": 5.44, "Eu": 1.81}, "method": "Learned potentials made this structure. NEP89 quenched the two films, and PET-MAD relaxed them, and then, with every mass set to 25 u, melted the middle of the stack at 5000 K, held it at 3200 K for 4.5 ps, cooled it to 1400 K in 9 ps and then to 100 K, and relaxed it. r²SCAN in VASP at 420 eV (PAW, Γ point, dipole correction) then relaxed it for up to 12 steps, towards 0.12 eV/Å. Atoms tagged 0 stayed where the potentials put them, and those tagged 2 moved as one body. A threshold shift is the vacuum step of a blank, which is the same stack with a layer of HfO₂, less this stack's. The learned potential is poor for open 4f shells, so it melted Y in place of Eu, and only the DFT relaxation tells the two apart. There Eu is trivalent, with its 4f electrons held in the core, so their levels are left out of the gap. Our DFT code has no PAW file of Eu, Gd or Yb with 4f in the core, so VASP calculated these cells. The undoped ones are our DFT code's.", "check_against_measurements": "This method missed its check: for six elements, differences between mean shifts were 0.32 V off, where 0.25 was allowed and predicting no change gives 0.44. That supports a large change's direction, and not its size. The other quantities are unchecked. Measured with Al alone, in other stacks: +40 mV for each 10¹⁴/cm² (Suarez-Segovia et al., IEEE Electron Device Letters), and +0.12 V for 0.56 nm of its oxide (Zheng et al., IEEE Transactions on Electron Devices, 2022). No measured shift was compared for Eu.", "limits": "There is no silicon channel, gate metal or fixed charge, and the layer was put at the interface by hand. The potentials have no explicit long-range electrostatics. PET-MAD's energies favour large dipoles more than r²SCAN's do, so it probably exaggerates differences between layers. The slab's free faces can set its gap. The melt's height is fixed by an assumed volume for each oxide, which the added thickness mostly repeats.", "note": "This is one small glass. Its step scatters from glass to glass by 0.6 to 1.2 V, depending on the layer, so only the mean of many is a prediction. A state's shares are of its weight inside VASP's PAW spheres, and another division would give other shares.", "zero_of_the_shifts": "The blank only adds HfO₂ to HfO₂, which should shift nothing, yet its vacuum step lies 0.26 ± 0.05 V from that of the stack with no layer, for an unknown cause. So the zero of these shifts is unsure by about that much, and those from the blank were mostly more negative than the measured ones.", "threshold_shift_of_all_cells_V": {"mean": 0.061, "standard_error": 0.088, "cells": 125, "mean_from_the_stack_with_no_layer": 0.329}, "r2SCAN": {"vacuum_step_hafnia_less_silica_eV": 0.966, "slab_gap_eV": 2.597, "highest_filled_state_shares": {"O": 0.93, "Si": 0.0, "Hf": 0.06, "Eu": 0.01, "Al": 0.0}, "lowest_empty_state_shares": {"O": 0.61, "Si": 0.39, "Hf": 0.0, "Eu": 0.0, "Al": 0.0}, "threshold_shift_V": -1.763, "largest_force_left_eV_per_angstrom": 0.782, "dopants": {"Al": {"effective_coordination_number": 4.35, "oxygen_bond_angstrom": 1.817, "share_of_its_oxygens_on_Si": 0.19, "share_of_its_oxygens_on_Hf": 0.81}, "Eu": {"effective_coordination_number": 5.6, "oxygen_bond_angstrom": 2.351, "share_of_its_oxygens_on_Si": 0.38, "share_of_its_oxygens_on_Hf": 0.77}}, "Si_O_Si_bridges": 42, "oxygens_on_one_Si": 11, "O_O_bonds": 0}, "structure_from_the_learned_potentials": {"cell_angstrom": [10.5, 10.5, 29.0], "elements": "O Si O O Si O O O Si O O O Si Si O O Si O O Si Si Si O O O O O O O Si Si O O Si O Si Si O Si O O O O O O O Si O O Si O Si O Si O Si O O O Si O O O Si O O Si Si O O O O O O Hf O O Hf O Hf O Hf O O Hf O O O O O O Hf O O Hf Hf O O Hf O Hf O O O O O O Hf Hf Hf O Hf O Hf Hf O Hf O O O O Hf O O O Hf Hf O O Hf O O O Hf O O Hf O O O Hf O O O Eu Al O O O Al Al O O Eu O Al O Al O O O O Al O", "tags": "11101001111001111000000001101101110011010000100011111010011010010000101122212222121121212211212111112211211111222112112211221221122212111222122111111111111111111111", "positions_angstrom": [[0.585, 8.684, 12.144], [0.661, 10.04, 13.013], [6.028, 6.212, 9.301], [5.727, 4.44, 7.521], [4.334, 7.469, 12.182], [9.86, 3.636, 6.121], [4.069, 10.345, 7.859], [9.177, 9.66, 10.653], [4.717, 5.16, 16.24], [6.879, 3.719, 9.801], [5.956, 5.733, 15.267], [3.89, 1.062, 5.517], [5.192, 7.603, 6.305], [8.382, 0.08, 11.841], [1.109, 4.366, 10.02], [3.255, 5.707, 9.229], [1.637, 5.773, 9.417], [2.062, 2.992, 5.87], [9.553, 6.292, 6.279], [6.739, 4.906, 8.678], [4.602, 10.347, 6.314], [10.162, 10.208, 6.747], [0.714, 2.523, 8.057], [4.682, 3.587, 5.433], [3.867, 2.398, 7.776], [5.71, 3.68, 13.79], [3.809, 0.602, 15.983], [0.279, 1.008, 5.949], [8.702, 1.996, 8.952], [8.935, 9.078, 9.244], [3.622, 2.554, 6.156], [1.232, 6.898, 10.497], [4.459, 0.974, 12.349], [6.127, 5.226, 13.642], [6.201, 0.14, 6.482], [4.479, 6.776, 9.149], [1.156, 7.19, 12.084], [1.876, 0.382, 12.359], [4.22, 1.172, 8.801], [3.232, 1.03, 10.055], [7.399, 4.626, 5.545], [4.439, 8.884, 5.607], [8.222, 4.952, 7.992], [5.248, 6.187, 5.51], [5.844, 1.394, 9.267], [1.017, 6.368, 7.986], [5.783, 4.693, 5.928], [9.318, 7.638, 8.614], [10.358, 3.688, 12.331], [0.934, 3.259, 11.251], [4.679, 8.768, 13.108], [3.045, 1.3, 11.691], [6.377, 9.289, 16.218], [8.778, 4.847, 6.445], [7.114, 9.712, 12.245], [7.301, 9.563, 6.984], [8.658, 9.953, 6.206], [2.426, 2.824, 11.777], [2.738, 7.204, 12.642], [10.303, 7.266, 7.37], [7.771, 1.467, 11.209], [10.142, 0.188, 8.301], [4.367, 7.405, 7.675], [7.259, 2.125, 9.789], [7.586, 9.566, 8.587], [0.325, 8.695, 6.716], [10.347, 1.604, 9.068], [0.586, 2.57, 6.442], [0.394, 1.831, 10.526], [6.732, 8.081, 6.582], [9.65, 0.241, 12.874], [4.371, 7.665, 10.547], [8.749, 9.5, 21.553], [5.249, 6.777, 21.752], [1.75, 8.252, 23.138], [7.089, 5.395, 19.959], [3.491, 1.856, 23.562], [10.496, 0.415, 22.032], [5.242, 4.248, 21.555], [10.496, 5.664, 22.039], [1.724, 2.372, 17.833], [5.252, 8.251, 23.142], [1.72, 5.178, 17.853], [3.901, 8.395, 19.324], [6.997, 0.413, 22.039], [0.034, 5.265, 19.957], [6.995, 1.853, 23.567], [9.311, 8.458, 17.862], [10.499, 9.547, 23.505], [1.747, 6.777, 21.75], [0.315, 6.238, 13.018], [8.831, 4.292, 19.359], [1.746, 1.528, 21.746], [6.701, 8.517, 18.984], [8.743, 3.0, 23.143], [1.961, 9.478, 19.464], [3.5, 0.212, 19.98], [6.841, 3.018, 19.042], [9.433, 4.912, 13.746], [5.147, 5.652, 17.76], [1.744, 2.999, 23.139], [7.002, 9.547, 23.515], [3.39, 6.002, 15.905], [9.804, 1.024, 16.028], [3.499, 7.107, 23.562], [8.347, 0.464, 18.023], [3.836, 3.075, 19.116], [5.368, 4.396, 19.458], [10.431, 1.405, 18.265], [3.171, 6.86, 18.207], [10.496, 1.852, 23.563], [3.497, 5.664, 22.037], [8.748, 6.778, 21.751], [3.641, 2.035, 17.338], [1.72, 3.96, 19.432], [8.746, 1.53, 21.749], [0.018, 5.648, 16.719], [1.511, 7.698, 18.815], [3.501, 9.55, 23.513], [0.0, 7.105, 23.566], [0.008, 2.773, 19.742], [8.392, 9.409, 19.401], [5.254, 9.498, 21.557], [5.247, 1.526, 21.753], [9.381, 3.137, 17.584], [8.75, 8.251, 23.139], [6.996, 5.663, 22.04], [8.873, 5.709, 17.881], [3.763, 8.423, 16.744], [3.496, 0.414, 22.036], [6.987, 4.296, 23.516], [1.753, 9.498, 21.552], [1.182, 10.264, 17.671], [5.243, 3.001, 23.141], [6.856, 0.32, 19.977], [10.47, 0.005, 19.863], [7.762, 0.147, 15.74], [8.738, 4.25, 21.558], [7.001, 7.103, 23.567], [1.744, 4.248, 21.556], [0.076, 9.19, 16.332], [10.489, 4.295, 23.512], [3.492, 4.298, 23.513], [8.291, 3.144, 14.656], [2.78, 7.876, 14.937], [6.588, 2.557, 14.802], [6.791, 1.856, 16.502], [4.481, 3.552, 16.316], [7.619, 5.434, 13.105], [5.628, 10.341, 12.971], [6.787, 1.381, 18.377], [5.116, 6.154, 12.722], [5.201, 0.414, 18.135], [7.667, 7.336, 16.74], [0.108, 4.106, 15.378], [4.778, 9.856, 16.719], [8.823, 9.007, 15.391], [5.222, 9.621, 19.659], [9.08, 6.205, 15.356], [6.566, 0.833, 14.192], [1.096, 9.587, 14.522], [0.975, 7.396, 16.119], [9.513, 2.784, 15.86], [3.479, 5.531, 19.87]]}, "structure_after_r2SCAN": {"cell_angstrom": [10.5, 10.5, 29.0], "elements": "O Si O O Si O O O Si O O O Si Si O O Si O O Si Si Si O O O O O O O Si Si O O Si O Si Si O Si O O O O O O O Si O O Si O Si O Si O Si O O O Si O O O Si O O Si Si O O O O O O Hf O O Hf O Hf O Hf O O Hf O O O O O O Hf O O Hf Hf O O Hf O Hf O O O O O O Hf Hf Hf O Hf O Hf Hf O Hf O O O O Hf O O O Hf Hf O O Hf O O O Hf O O Hf O O O Hf O O O Eu Al O O O Al Al O O Eu O Al O Al O O O O Al O", "tags": "11101001111001111000000001101101110011010000100011111010011010010000101122212222121121212211212111112211211111222112112211221221122212111222122111111111111111111111", "positions_angstrom": [[0.738, 8.923, 12.109], [0.687, 10.223, 13.083], [6.023, 6.205, 9.299], [5.727, 4.44, 7.521], [4.349, 7.637, 12.051], [9.86, 3.636, 6.121], [4.069, 10.345, 7.859], [9.173, 9.666, 10.664], [4.776, 5.438, 16.064], [6.876, 3.71, 9.783], [5.985, 5.95, 15.032], [3.89, 1.062, 5.517], [5.192, 7.603, 6.305], [8.379, 0.105, 11.85], [1.064, 4.463, 9.978], [3.259, 5.723, 9.269], [1.64, 5.852, 9.417], [2.062, 2.992, 5.87], [9.553, 6.292, 6.279], [6.739, 4.906, 8.678], [4.602, 10.347, 6.314], [10.162, 10.208, 6.747], [0.714, 2.523, 8.057], [4.682, 3.587, 5.433], [3.867, 2.398, 7.776], [5.739, 3.861, 13.57], [3.907, 0.944, 15.756], [0.279, 1.008, 5.949], [8.696, 1.99, 8.912], [8.92, 9.065, 9.268], [3.622, 2.554, 6.156], [1.248, 7.098, 10.364], [4.499, 1.122, 12.307], [6.156, 5.408, 13.433], [6.201, 0.14, 6.482], [4.479, 6.776, 9.149], [1.191, 7.401, 11.952], [1.877, 0.627, 12.448], [4.22, 1.172, 8.801], [3.236, 1.046, 10.059], [7.399, 4.626, 5.545], [4.439, 8.884, 5.607], [8.222, 4.952, 7.992], [5.248, 6.187, 5.51], [5.846, 1.39, 9.237], [1.017, 6.368, 7.986], [5.783, 4.693, 5.928], [9.318, 7.638, 8.614], [10.337, 3.794, 12.233], [0.931, 3.344, 11.198], [4.656, 8.94, 12.993], [3.065, 1.435, 11.687], [6.477, 9.623, 15.956], [8.778, 4.847, 6.445], [7.103, 9.724, 12.211], [7.301, 9.563, 6.984], [8.658, 9.953, 6.206], [2.457, 2.964, 11.651], [2.769, 7.313, 12.475], [10.303, 7.266, 7.37], [7.779, 1.471, 11.168], [10.142, 0.188, 8.301], [4.367, 7.405, 7.675], [7.259, 2.12, 9.763], [7.586, 9.566, 8.587], [0.325, 8.695, 6.716], [10.347, 1.604, 9.068], [0.586, 2.57, 6.442], [0.396, 1.88, 10.512], [6.732, 8.081, 6.582], [9.632, 0.321, 12.888], [4.394, 7.814, 10.419], [8.775, 9.911, 21.312], [5.276, 7.188, 21.512], [1.777, 8.663, 22.897], [7.114, 5.761, 19.735], [3.518, 2.267, 23.321], [10.523, 0.826, 21.791], [5.269, 4.659, 21.315], [10.523, 6.075, 21.798], [1.78, 2.74, 17.651], [5.278, 8.662, 22.902], [1.723, 5.537, 17.678], [3.818, 8.716, 19.166], [7.024, 0.824, 21.798], [0.073, 5.648, 19.739], [7.022, 2.264, 23.326], [9.328, 8.701, 17.912], [10.526, 9.958, 23.264], [1.774, 7.188, 21.51], [0.266, 6.438, 12.771], [8.87, 4.681, 19.158], [1.773, 1.939, 21.505], [6.665, 8.922, 18.823], [8.77, 3.411, 22.902], [1.99, 9.893, 19.249], [3.514, 0.602, 19.708], [6.893, 3.395, 18.747], [9.408, 5.166, 13.527], [5.259, 6.001, 17.542], [1.77, 3.41, 22.899], [7.029, 9.958, 23.275], [3.452, 6.308, 15.791], [9.838, 1.451, 15.835], [3.526, 7.518, 23.321], [8.411, 0.796, 17.784], [3.897, 3.428, 18.903], [5.422, 4.745, 19.233], [10.476, 1.782, 17.986], [3.173, 7.192, 17.96], [10.522, 2.263, 23.322], [3.524, 6.075, 21.796], [8.775, 7.189, 21.51], [3.674, 2.325, 17.179], [1.744, 4.308, 19.226], [8.773, 1.941, 21.509], [-0.002, 5.716, 16.482], [1.484, 8.279, 18.15], [3.528, 9.96, 23.273], [0.027, 7.516, 23.326], [-0.001, 3.154, 19.48], [8.376, 9.803, 19.246], [5.281, 9.909, 21.316], [5.274, 1.937, 21.512], [9.574, 3.684, 17.262], [8.777, 8.662, 22.899], [7.023, 6.074, 21.8], [8.908, 6.067, 17.704], [3.891, 8.748, 16.554], [3.523, 0.825, 21.795], [7.014, 4.706, 23.276], [1.78, 9.91, 21.312], [1.25, 10.699, 17.466], [5.27, 3.412, 22.901], [6.921, 0.758, 19.751], [10.508, 0.417, 19.63], [8.001, 0.424, 15.585], [8.764, 4.661, 21.318], [7.028, 7.514, 23.327], [1.77, 4.659, 21.316], [0.281, 9.129, 16.546], [10.516, 4.706, 23.272], [3.519, 4.71, 23.273], [8.295, 3.463, 14.423], [2.848, 8.168, 14.729], [6.649, 2.76, 14.58], [6.863, 2.108, 16.269], [4.513, 3.844, 16.164], [7.615, 5.66, 12.818], [5.68, 10.5, 12.935], [6.833, 1.728, 18.126], [5.126, 6.32, 12.531], [5.249, 0.728, 17.92], [7.653, 7.599, 16.611], [0.21, 4.345, 15.01], [4.898, 10.199, 16.469], [9.039, 9.233, 15.507], [5.196, 9.949, 19.434], [9.046, 6.347, 15.156], [6.746, 1.05, 13.976], [1.097, 9.79, 14.586], [0.98, 7.406, 15.814], [9.558, 3.129, 15.572], [3.5, 5.916, 19.615]]}, "run_times": ["melt and quench of 2 cells with the learned potential PET-MAD, 64 runs (164 atoms): 3,118 to 6,490 s each on 4 vCPUs (AMD EPYC).", "r²SCAN relaxation in VASP, 128 runs (164 atoms): 824 to 10,440 s each on 16 vCPUs (AMD EPYC, Intel Xeon).", "HSE06 single point in VASP, 4 runs (164 atoms): 1,146 to 2,116 s each on 16 vCPUs (AMD EPYC)."]}